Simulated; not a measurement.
{"formula": "Na2FeAtO6", "space_group": "P2_1/c", "property": "relaxed structure and formation energy", "method": {"name": "r²SCAN+U (U = 2.5 eV on Fe)", "program": "our DFT code", "known_error": "On oxides and halides with a U in our tests, it missed measured formation enthalpies by 0.03 eV per atom and volumes by 1% on average."}, "notes": ["DFT took every step of the relaxation. No distortion of lower symmetry was looked for, except any that an order of spins or orbitals brings, so the crystal may be unstable against one.", "The values with spin–orbit coupling rest on a further run, with no atom moved and the spins started along c. All the others leave it out. In our tests on six compounds, our DFT code and VASP differed by 0.01 eV per atom on average in the coupling's effect on the formation energy.", "The hull is built from a list of measured and predicted phases of these elements, in the same method. Most of those were relaxed by a learned potential and then loosely by DFT, which in a few left the potential's cell as it was.", "The energies of the metals with a U, and of O₂, F₂ and Cl₂, each have a shift that is fitted to measured formation enthalpies.", "A label such as O1 counts that element's sites, in the structure's order.", "Our list of phases has no other structure of this formula, so none was compared.", "Nearly all the compounds of At from which the hull is built are copies of like elements' compounds, so a missing competing phase is likelier than usual.", "Spin–orbit coupling, left out unless a result names it, is strong in At. In our r²SCAN tests it raised four astatides' formation energies by 0.2 eV per At atom, lowered KAtF₄'s by as much, and narrowed the astatides' gaps by up to 0.9 eV.", "Astatine has no stable isotope, so this crystal is radioactive.", "Its gap is called direct or indirect in the zone of the magnetic cell, which is twice as large as the crystal's primitive cell and folds its bands.", "In our tests on oxides, the gap in r²SCAN with a U missed measured ones by 0.5 eV on average, and was about as often too wide as too narrow.", "r²SCAN+U can choose the wrong magnetic order, or give one to a crystal that really has none."], "caution": "Some of these results are doubtful; see the notes after them.", "structure": {"cell": {"a": 5.448, "b": 5.519, "c": 9.468, "beta": 124.92}, "sites": [["Na", "4e", 0.239, 0.0415, 0.7485], ["Fe", "2a", 0, 0, 0], ["At", "2d", 0.5, 0, 0.5], ["O", "4e", 0.1586, 0.2072, 0.4551], ["O", "4e", 0.2504, 0.7052, 0.4538], ["O", "4e", 0.3387, 0.0248, 0.2498]], "relaxed_in": "r²SCAN+U (U = 2.5 eV on Fe)", "before_relaxation": {"source": "a guess, made by putting other elements into another crystal's structure, with its cell estimated from like compounds, by learned potentials and a fit to DFT's volumes", "space_group": "P2_1/c", "cell": {"a": 5.463, "b": 5.532, "c": 9.476, "beta": 124.95}, "sites": [["Na", "4e", 0.2429, 0.0363, 0.7499], ["Fe", "2a", 0, 0, 0], ["At", "2d", 0.5, 0, 0.5], ["O", "4e", 0.1779, 0.2015, 0.4604], ["O", "4e", 0.2623, 0.7173, 0.4596], ["O", "4e", 0.3371, 0.0181, 0.2589]]}}, "values": {"formation_energy_eV_per_atom": -1.171, "energy_above_hull_meV_per_atom": 66, "band_gap_eV": 0.65, "gap_is_direct": true, "least_direct_gap_eV": 0.65, "density_g_per_cm3": 5.8, "volume_Å3_per_atom": 11.67, "magnetic_order": "antiferromagnetic", "kind_of_order_is_decided_in_this_method": true, "net_moment_μB_per_formula_unit": 0.0, "formation_energy_with_spin_orbit_eV_per_atom": -1.094, "band_gap_with_spin_orbit_eV": 0.67, "dimensions_of_bonding": 3, "is_polar": false, "nearest_neighbours_Å": {"Fe–O": 1.99, "At–O": 2.0, "Na–O": 2.32}, "neighbours": {"Na": "8 O at 2.32 to 2.74 Å [2 more O at 3.17 to 3.18 Å]", "Fe": "6 O (2 at 1.99, 2 at 2.00 and 2 at 2.01 Å) [FeO₆ octahedron]", "At": "6 O (4 at 2.00 and 2 at 2.01 Å)", "O1": "1 Fe at 1.99 Å, 1 At at 2.01 Å (Fe–O–At 152°) and 3 Na (1 at 2.35, 1 at 2.63 and 1 at 2.71 Å)", "O2": "1 At at 2.00 Å, 1 Fe at 2.00 Å (At–O–Fe 151°) and 3 Na (1 at 2.34, 1 at 2.62 and 1 at 2.74 Å)", "O3": "1 At at 2.00 Å, 1 Fe at 2.01 Å (At–O–Fe 151°) and 2 Na at 2.32 and 2.45 Å"}, "shortest_distances_of_other_pairs_Å": {"Na–Fe": 3.18, "Na–Na": 3.81}, "lowest_mixture_of_other_formulas": [{"formula": "NaAtO3", "space_group": "Pnma", "share_of_atoms": 0.375, "formation_energy_eV_per_atom": -1.013, "structure_is_by_analogy": true}, {"formula": "Na5AtO6", "space_group": "C2/m", "share_of_atoms": 0.3, "formation_energy_eV_per_atom": -1.435, "structure_is_by_analogy": true}, {"formula": "Fe2O3", "space_group": "R-3c", "share_of_atoms": 0.25, "formation_energy_eV_per_atom": -1.703, "structure_is_from": "the Materials Project"}, {"formula": "O2", "share_of_atoms": 0.075}], "energy_above_that_mixture_meV_per_atom": 66}, "notes_on_the_results": {"notes": ["Through its 8 O, Na shares faces with 1 Fe and 1 At, edges with 4 Na, 2 Fe and 2 At, and corners with 6 Na, 1 Fe and 1 At. Through its 6 O, Fe shares faces with 2 Na, edges with 4 Na, and corners with 2 Na and 6 At. Through its 6 O, At shares faces with 2 Na, edges with 4 Na, and corners with 2 Na and 6 Fe.", "The formation energy is relative to bcc Na, Fe's fitted energy, solid At₂ (a calculated form, as the solid has never been made) and O₂'s fitted energy.", "The relaxed crystal is itself among the listed phases, one built by analogy with a form of Na₂FeIO₆.", "Occupations of the d shells' natural orbitals, out of 1 for each spin, with U = 2.5 eV on Fe: Fe, majority 1.00 × 3, 0.97, 0.96 and minority 0.25, 0.24, 0.12, 0.11, 0.10.", "Spin–orbit coupling changes the gap by at most a third, and on average narrows the direct gaps by under a third of the least one, so the bands are taken not to be inverted by it. Its band edges weren't searched for again with spin–orbit coupling, so its gap with that may be too wide."]}, "run_times": {"relaxation_and_ground_state": ["Our DFT code, r²SCAN+U single point, 3 runs (20 atoms): from 24 s (60 k-points, light settings) to 53 s (36 k-points, spin-polarised) on 4 vCPUs (Intel Xeon), summing to 1.9 min.", "Our DFT code, r²SCAN+U single point, 14 runs (spin-polarised): from 11 s (20 atoms, 60 k-points, light settings) to 93 s (40 atoms, 90 k-points) on 16 vCPUs (Intel Xeon), summing to 9.9 min.", "Our DFT code, r²SCAN+U relaxation, 3 runs (spin-polarised): from 50 s (20 atoms, 90 k-points, 2 steps) to 6.4 min (40 atoms, 48 k-points, 9 steps) on 16 vCPUs (Intel Xeon), summing to 8.2 min.", "Our DFT code, r²SCAN+U single point with band energies, 3 runs (40 atoms, spin-polarised): from 56 s (36 k-points, bands at 13 k-points) to 2.5 min (90 k-points, bands at 44 k-points) on 16 vCPUs, summing to 5.8 min.", "Our DFT code, r²SCAN+U+SOC single point with band energies (40 atoms, 36 k-points, bands at 13 k-points): 10 min on 16 vCPUs (Intel Xeon).", "Together these used 9.2 vCPU-hours."]}}